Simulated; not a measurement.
{"formula": "Y2Cl3", "space_group": "C2/m", "property": "Bader charges", "method": {"name": "r²SCAN+rVV10, with Bader's analysis of the density", "program": "our DFT code", "known_error": "In our tests on over 100 crystals, our DFT code's and VASP's mean charges of an element differed by 0.01 e in the median, and by about 0.3 e at most, in perchlorates, where our DFT code's match a calculation with all the electrons."}, "notes": ["A Bader charge is not an oxidation state: in a salt it's usually smaller, and in an alloy it also counts how the atoms share the space.", "Our own script averages the atoms' charges, and gives any maximum of the density on a bond between two like atoms of a non-metal or metalloid to those atoms."], "caution": "Some of these results are doubtful; see the notes after them.", "values": {"mean_charges_e": {"Y": null, "Cl": -0.8}, "mean_basin_volumes_Å3": {"Y": 19.5, "Cl": 28.2}, "electrons_outside_the_atoms_per_formula_unit": null}, "structure": {"cell": {"a": 15.031, "b": 3.829, "c": 10.038, "beta": 117.7}, "sites": [["Y", "4i", 0.0894, 0, 0.4481], ["Y", "4i", 0.3629, 0, 0.2067], ["Cl", "4i", 0.1581, 0, 0.0111], ["Cl", "4i", 0.2701, 0, 0.3824], ["Cl", "4i", 0.4508, 0, 0.7684]], "relaxed_in": "r²SCAN+rVV10", "starting_structure": "a calculated one from the Materials Project"}, "ground_state": {"method": "r²SCAN+rVV10", "program": "our DFT code", "energy_above_hull_meV_per_atom": 0, "magnetic_order": "none"}, "notes_on_the_results": {"notes": ["The density has maxima away from the nuclei, whose 0.47 electrons per formula unit belong to no atom.", "Some are so faint that a small change of the density could remove them. Y has +1.44 e with them and about +1.20 without, so its charge is not settled.", "The basins leave out 3% of the cell, where the density is under 0.001 electrons per bohr³ or belongs to no atom.", "The remaining notes are on the crystal's structure and ground state.", "At its size, the gap in r²SCAN+rVV10 is typically 20 to 40% too narrow, by our tests, and can be under half the real one."]}, "run_times": {"this_property": ["Our DFT code, r²SCAN+rVV10 single point with Bader charges (10 atoms, 200 k-points): 12 s on 16 vCPUs (AMD EPYC)."]}}